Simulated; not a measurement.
{"formula": "SrZrF6", "space_group": "Cmme", "property": "surface energy and band edges", "of": {"face": "(1 1 0)", "termination": "F, with F at 0.10 Å and F at 0.76 Å beneath it as cut"}, "method": {"name": "r²SCAN on a slab, with HSE06 for the band edges that are marked so", "program": "dft", "known_error": "In our tests on ten faces, ionisation energies were on average 0.4 eV off in HSE06 and 0.8 in r²SCAN, and up to 1.1 and 1.7 too low (MgO), and seven faces' affinities 0.3 and 0.4 eV off on average, and up to 0.9 and 1.2; the surface energy is untested."}, "notes": ["The band edges are the crystal's own, and leave out the face's states in the gap.", "The cut breaks 11.3 Sr–F (2.48 to 2.89 Å) and 5.6 Zr–F (2.22 Å) bonds per nm², for the two new faces together.", "The slab is bare and stoichiometric. A learned potential (PET-OMat) chose its cut and starting positions, from which r²SCAN relaxed it, with its middle held. A reconstruction may have been missed.", "The remaining notes are on the crystal's structure and ground state.", "The gap of a halide in r²SCAN is typically 25 to 35% too narrow, by our tests."], "caution": "Some of these results are doubtful; see the notes after them.", "structure": {"cell": {"a": 7.55, "b": 10.946, "c": 5.332}, "sites": [["Sr", "4g", 0, 0.25, 0.4531], ["Zr", "4a", 0.25, 0, 0], ["F", "8m", 0, 0.0764, 0.1543], ["F", "16o", 0.1888, 0.1281, 0.7385]], "relaxed_in": "r²SCAN", "starting_structure": "a calculated one from the Materials Project", "slab": {"atoms": 48, "thickness_A": 18.6, "surface_cell": {"a": 5.33, "b": 6.65, "gamma": 90.0}}}, "values": {"surface_energy_J_per_m2": 0.46, "ionisation_energy_eV": 9.37, "electron_affinity_eV": 2.18, "ionisation_energy_hse06_eV": 10.48, "electron_affinity_hse06_eV": 1.75, "gap_at_face_eV": 6.81, "filled_surface_states_above_valence_top_eV": 0.37, "tensile_surface_stress_averaged_over_directions_N_per_m": 2.1, "outer_atoms_move_out_from_slab_middle_A": {"F": 0.04}}, "ground_state": {"method": "r²SCAN", "program": "dft", "energy_above_hull_meV_per_atom": 0, "magnetic_order": "none"}, "notes_on_the_results": {"notes": ["The gap is wider than any in our tests, so the band edges may be off by more than in those."]}, "run_times": {"this_property": ["The learned potential PET-OMat, first guess at the structure, which DFT may not use (16 atoms): 17 s on 4 vCPUs (AMD EPYC).", "The learned potential PET-OMat, screening and relaxations of candidate slabs, 3 runs (at most 128 atoms): from 2.4 min (1 face) to 12 min (14 faces) on 16 vCPUs (AMD EPYC), summing to 18 min.", "r²SCAN relaxation in a fixed cell, 3 runs (cell with vacuum): from 38 s (32 atoms, 12 k-points, 6 steps) to 66 s (64 atoms, 4 k-points, 7 steps) on 4 vCPUs, summing to 2.8 min.", "r²SCAN single point, 6 runs: from 10 s (16 atoms, 4×4×4 k-mesh) to 79 s (48 atoms, 12 k-points, cell with vacuum) on 4 vCPUs (Intel Xeon), summing to 3.1 min.", "r²SCAN relaxation in a fixed cell, 5 runs (cell with vacuum): from 40 s (48 atoms, 6 k-points, 6 steps) to 89 s (48 atoms, 12 k-points, 8 steps) on 16 vCPUs (Intel Xeon), summing to 5.4 min.", "r²SCAN single point, 8 runs (cell with vacuum): from 15 s (48 atoms, 4 k-points) to 72 s (80 atoms, 12 k-points) on 16 vCPUs (Intel Xeon), summing to 5.1 min.", "r²SCAN single point (32 atoms, 6 k-points, cell with vacuum): 32 s on 4 vCPUs (Intel Xeon).", "r²SCAN single point with band energies, 4 runs (cell with vacuum): from 69 s (48 atoms, 16 k-points, bands at 29 k-points) to 1.8 min (80 atoms, 12 k-points, bands at 20 k-points) on 16 vCPUs (Intel Xeon), summing to 5.9 min.", "r²SCAN single point with band energies, 2 runs (16 atoms, 36 k-points, bands at 1 k-point): 10 to 11 s each on 4 vCPUs (Intel Xeon).", "HSE06 single point with band energies (16 atoms, 36 k-points, bands at 1 k-point): 21 s on 16 vCPUs (AMD EPYC).", "HSE06 single point, 4 runs (cell with vacuum): from 47 s (32 atoms, 6 k-points) to 1.8 min (64 atoms, 4 k-points) on 16 vCPUs (Intel Xeon), summing to 4.9 min.", "Together these used 11 vCPU-hours.", "These runs were for 4 cuts of its faces together."]}}